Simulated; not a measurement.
{"formula": "Fe4CoGa", "space_group": "P4/mmm", "property": "plasma frequency and Fermi velocity", "method": {"name": "r²SCAN", "program": "The DFT code and BoltzTraP2 26.3.1", "known_error": "In our tests on 28 metals, its plasma frequencies missed the measured ones by 13% in the median and were mostly too high, most of all in the magnets Fe and FeSn, at 1.7 and 2.6 times the measured."}, "notes": ["BoltzTraP2 interpolated the bands from 4496 irreducible k-points. The sums over the Fermi surface are at 300 K, without spin–orbit coupling. The plasma frequency is Drude's, unscreened. All electrons are taken to have one mean free path λ, which isn't calculated. Correlations that make electrons heavier are left out.", "These are the figures of the magnetic order that is given, and can change much with that order.", "The remaining notes are on the crystal's structure and ground state.", "r²SCAN puts the magnetic metals Cr, Fe and Co too low in energy beside many of their compounds, so one that has been made can seem unstable, most of all where that element is among its competing phases.", "r²SCAN can give a metal moments that are too large, or that the real one lacks, and can choose the wrong order."], "values": {"plasma_frequency_eV": 5.56, "rms_fermi_velocity_1e5_m_per_s": 5.14, "resistivity_times_mean_free_path_1e-16_ohm_m2": 11.3, "lowest_plasma_frequency_eV": 5.46, "highest_plasma_frequency_eV": 5.61, "resistivity_times_mean_free_path_along_best_axis_1e-16_ohm_m2": 10.5, "resistivity_times_mean_free_path_along_worst_axis_1e-16_ohm_m2": 13.4, "spin_polarisation_of_current_percent": 81}, "structure": {"cell": {"a": 2.957, "c": 8.177}, "sites": [["Fe", "2g", 0, 0, 0.3301], ["Fe", "2h", 0.5, 0.5, 0.1653], ["Co", "1a", 0, 0, 0], ["Ga", "1d", 0.5, 0.5, 0.5]], "relaxed_in": "r²SCAN", "starting_structure": "a calculated one from the Alexandria database"}, "ground_state": {"method": "r²SCAN", "program": "dft", "energy_above_hull_meV_per_atom": 80, "magnetic_order": "ferromagnetic"}, "notes_on_the_results": {"notes": ["The plasma frequency is 5.61 eV in the ab plane and 5.46 along c, with a root mean square of 5.56.", "The resistivity times λ is 10.5 × 10⁻¹⁶ Ω m² in the ab plane and 13.4 along c, with a harmonic mean of 11.3.", "The mean plasma frequency is 5.29 eV for the majority spin and 1.72 eV for the minority spin, which add in squares. In these sums the two spins have 0.15 and 0.38 states per eV and atom, with root-mean-square velocities of 9.14 and 1.88 × 10⁵ m/s. With one relaxation time, the current's spin polarisation is 81%, in favour of the majority spin."]}, "run_times": {"this_property": ["r²SCAN single point with band energies (6 atoms, 1,152 k-points, bands at 105 k-points, spin-polarised): 28 s on 4 vCPUs (AMD EPYC).", "r²SCAN single point with band energies, 16 runs (6 atoms, 1,152 k-points, spin-polarised): from 13 s (bands at 320 k-points) to 24 s (bands at 544 k-points) on 16 vCPUs (AMD EPYC), summing to 5.0 min.", "BoltzTraP2, band interpolation and Boltzmann transport, 4 runs (6 atoms, 14 bands): from 30 s (105 irreducible k-points) to 47 s (1,632 irreducible k-points) on 4 vCPUs (Intel Xeon), summing to 2.4 min.", "BoltzTraP2, band interpolation and Boltzmann transport (6 atoms, 14 bands, 4,496 irreducible k-points): 2.6 min on 32 vCPUs (AMD EPYC).", "Together these used 2.9 vCPU-hours."]}}